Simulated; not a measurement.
{"formula": "AgIn(SO4)2", "space_group": "C2/m", "property": "point defect", "of": {"defect": "Cl on O's site", "site": ["O", "4i", 0.2747, 0, 0.1057]}, "method": {"name": "HSE06 supercell at one k-point, with the atoms held where r²SCAN left them after a search in PBEsol, and corrected for its size", "program": "VASP 6.6.1, with our DFT code for the band gap and the permittivities, and pydefect 0.10.1 for the correction"}, "notes": ["Only the nearest neighbours are listed, so longer bonds may be left out.", "The remaining notes are on the crystal's structure and ground state.", "r²SCAN puts Cu's and Ag's filled d levels too high, so such a compound's gap is typically 0.8 to 1.5 eV too narrow, and can close."], "caution": "Some of these results are doubtful; see the notes after them.", "values": {"host_band_gap_eV": 4.31, "stable_charges": [1, -1], "transition_levels": [{"charges": "+1/-1", "above_valence_band_eV": 2.23, "below_conduction_band_eV": 2.08}]}, "structure": {"cell": {"a": 8.226, "b": 5.336, "c": 7.407, "beta": 89.82}, "sites": [["Ag", "2a", 0, 0, 0], ["In", "2c", 0, 0, 0.5], ["S", "4i", 0.359, 0, 0.2761], ["O", "4i", 0.2519, 0, 0.4375], ["O", "4i", 0.2747, 0, 0.1057], ["O", "8j", 0.0336, 0.2733, 0.711]], "relaxed_in": "r²SCAN", "starting_structure": "a calculated one, made by putting other elements into a structure from the Materials Project or the Crystallography Open Database and relaxing it with the learned potential PET-OMat"}, "ground_state": {"method": "r²SCAN", "program": "our DFT code", "energy_above_hull_meV_per_atom": 4, "magnetic_order": "none"}, "notes_on_the_results": {"notes": ["Charges from +1 to −1 were calculated, in a supercell of 96 atoms whose images lie 11.1 Å apart. There, at one mean-value k-point, away from Γ, VASP relaxed 13 defect structures with PBEsol, and then, with r²SCAN, the best at each charge that the defect held. A relaxation stops, often at its first step in the second functional, once it is predicted to gain under 4 meV more in the first or 8 meV in the second, and that gain is counted. One that runs out of steps may have up to 50 meV left. The size correction (after Kumagai and Oba) uses a static permittivity of 5.7 to 12.8 by axis. Of three sites it is on the one that is lowest at a charge of +1, by 0.39 and 1.08 eV in PBEsol. Its other charges were started only there, and on another site its levels may differ.", "VASP then ran HSE06 on four of the defect's structures and on the perfect cell, with the atoms held. Those are the states that were stable in r²SCAN or might become so, and the hybrid hasn't tested any other charge. The valence-band top is the perfect cell's highest level, moved by r²SCAN's step from its k-point to the true top, and the gap of 4.3 eV is HSE06's by our DFT code.", "As the Fermi level rises through the gap, the defect's charge goes from +1 to −1. (+1/−1) lies 2.23 eV above the valence-band top and 2.08 eV below the conduction-band bottom. It takes more than one electron at once (negative U), and there the charge 0 lies 0.41 eV higher.", "Counting from the valence-band top, the study from r²SCAN's energies, in the same gap, has (+1/−1) at 2.09 eV.", "At a charge of +1, it has 1 S at 2.01 Å and 1 Ag at 2.70 Å, where O had 1 S at 1.44 Å and 1 Ag at 2.39 Å, and lies 0.5 Å off the site. At a charge of −1, it has 3 Ag at 2.47 to 2.70 Å, 1 S at 2.94 Å and 3 O at 2.95 to 3.01 Å, where O had 1 S at 1.44 Å, 1 Ag at 2.39 Å and 1 O at 3.12 Å, and lies 1.4 Å off the site.", "At a charge of −1, HSE06 leaves a force of 0.8 eV/Å, net of any in the perfect cell, on an atom, so that state might gain up to some tenths of an eV by relaxing.", "HSE06 often makes so wide a gap too narrow, by a few tenths of an eV or, in the widest, by over 2 eV, so levels may lie further from one edge or both than is given, and one just inside the true gap may be missed."], "on_the_method": {"known_error": "Twenty donors' levels were 0.13 eV from measured ones on average, but the eight deeper than 0.1 eV were 0.3 off and the worst 1.2."}}, "run_times": {"this_property": ["Our DFT code, r²SCAN single point (12 atoms, 63 k-points): 12 s on 4 vCPUs (Intel Xeon).", "Our DFT code, HSE06 single point with band energies (12 atoms, 63 k-points, bands at 2 k-points): 64 s on 16 vCPUs (Intel Xeon).", "Our DFT code, r²SCAN single point with band energies (12 atoms, 147 k-points, bands at 4 k-points): 20 s on 4 vCPUs (Intel Xeon).", "Our DFT code, r²SCAN DFPT Γ-point phonons, permittivity and Born charges with their ground state (12 atoms, 63 k-points, further k-points of its own for the field's response): 27 s on 16 vCPUs (AMD EPYC).", "pydefect, finite-size charge corrections, 20 runs: 2 to 3 s each on 4 vCPUs (AMD EPYC), summing to 50 s.", "Its runs, timed or not, include those on the perfect crystal, and the semilocal search for the defect's structures."]}}